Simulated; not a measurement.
{"formula": "Ni5Ga2Sn", "space_group": "I4/mmm", "property": "orbital make-up of the electronic states", "method": {"name": "r²SCAN, with Löwdin's projections of the states", "program": "our DFT code", "known_error": "In our tests on 61 crystals, our DFT code and VASP agreed within 0.05 eV on a centre and 1 point on a share nine times in ten, but another choice of orbitals often changes a share by 10 to 60% of itself, and typically moves a centre by 0.1 eV, or by 0.3 for an early metal's d and 0.7 for a metal's p."}, "notes": ["Our DFT code projects the states on free atoms' orbitals, made orthogonal by Löwdin's method, and our own script averages over energy, so counts and shares are approximate.", "A shell's centre is the mean energy of the middle 80% of its filled states, over all its element's atoms, and its marks are the means around their 10% and 90% points. Its count includes its share of the bonds, so a formally empty shell has one too.", "Energies are from the Fermi level, and states are counted down to −12 eV, or −17 for Ga 4s, Ga 4p, Sn 5s and Sn 5p. A shell may have gaps between its marks, so its centre is a mean and needn't be a level. Weight in a distant band can pull a mark far out, and the centre too.", "Densities of states are of both spins, and are converged to about 5%, except beside narrow peaks and in dips. Those at the Fermi level are averaged over about 0.1 eV, so beside a steep edge they take in its tail.", "The rest of the states lies in shells that aren't named, such as most elements' outer s, or in no orbital, as between the atoms. Most metals' empty p shells aren't projected on, so their neighbours' counts and shares take in part of that weight.", "These states are calculated without spin–orbit coupling, which would split Sn 5p."], "structure": {"cell": {"a": 3.757, "c": 13.902}, "sites": [["Ni", "2a", 0, 0, 0], ["Ni", "8g", 0, 0.5, 0.1329], ["Ga", "4e", 0, 0, 0.2454], ["Sn", "2b", 0, 0, 0.5]], "relaxed_in": "r²SCAN", "starting_structure": "a calculated one from the Alexandria database"}, "values": {"filled_shells": {"Ni 3d": {"electrons_per_atom": 8.9, "centre_eV": -1.98, "lower_mark_eV": -3.7, "upper_mark_eV": -0.8}, "Ga 4s": {"electrons_per_atom": 1.1, "centre_eV": -7.91, "lower_mark_eV": -11.3, "upper_mark_eV": -3.9}, "Ga 4p": {"electrons_per_atom": 2.5, "centre_eV": -4.81, "lower_mark_eV": -9.5, "upper_mark_eV": -1.4}, "Sn 5s": {"electrons_per_atom": 1.4, "centre_eV": -8.63, "lower_mark_eV": -10.5, "upper_mark_eV": -3.6}, "Sn 5p": {"electrons_per_atom": 2.9, "centre_eV": -4.5, "lower_mark_eV": -7.0, "upper_mark_eV": -2.0}}, "states_at_the_fermi_level_per_eV_per_atom": 0.47, "mean_states_per_eV_per_atom_in_ranges_from_the_fermi_level": {"−1.5 to 0 eV": 1.39, "−0.3 to 0 eV": 0.42, "0 to 0.3 eV": 0.51, "0 to 1.5 eV": 0.36}, "shares_at_the_fermi_level_percent": {"Ni 3d": 71, "Ga 4p": 12, "Sn 5p": 7, "Sn 5s": 2, "Ga 4s": 1, "the rest": 6}, "states_at_the_fermi_level_per_eV_per_atom_of_its_element": {"Ni 3d": 0.54, "Ga 4s": 0.022, "Ga 4p": 0.23, "Sn 5s": 0.066, "Sn 5p": 0.27}}, "ground_state": {"method": "r²SCAN", "program": "our DFT code", "energy_above_hull_meV_per_atom": 65, "magnetic_order": "none"}, "notes_on_the_results": {"notes": ["Within 1.5 eV of the Fermi level the density of states, per eV and atom and averaged over about 0.1 eV, is highest (3.27) at the lower end of that range. Within 1.5 eV of the Fermi level it is lowest (0.25) at +1.45 eV."]}, "run_times": {"this_property": ["Our DFT code, r²SCAN single point with density of states (8 atoms, 10×10×10 k-mesh, 18×18×18 k-mesh for the density of states): 21 s on 16 vCPUs (AMD EPYC)."]}}